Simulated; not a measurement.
{"formula": "Rb2K2O(NO2)2", "space_group": "Immm", "property": "band gap under pressure", "method": {"name": "r²SCAN, from cells of slightly less and more volume with the shape and atoms relaxed, at 0 K", "program": "dft", "known_error": "In our tests of r²SCAN on nine mostly stiff crystals without moments, the gap's dE/d ln V was on average 1.0 eV from the measured one and its dE/dP 7 meV per GPa, though a soft crystal's error per GPa can be many times that."}, "caution": "Some of these results are doubtful; see the notes after them.", "values": {"gap_slope_with_pressure_meV_per_GPa": -117, "gap_slope_with_log_volume_eV": 2.31, "least_direct_gap_slope_with_log_volume_eV": 1.85, "hydrostatic_bulk_modulus_GPa": 19.8}, "structure": {"cell": {"a": 5.137, "b": 5.359, "c": 16.503}, "sites": [["Rb", "4i", 0, 0, 0.1644], ["K", "2b", 0, 0.5, 0.5], ["K", "2d", 0.5, 0, 0.5], ["N", "4i", 0, 0, 0.3843], ["O", "2a", 0, 0, 0], ["O", "8l", 0, 0.1989, 0.3438]], "relaxed_in": "r²SCAN", "starting_structure": "a calculated one, made by putting other elements into a structure from the Materials Project or the Crystallography Open Database and relaxing it with the learned potential PET-OMat"}, "ground_state": {"method": "r²SCAN", "program": "dft", "energy_above_hull_meV_per_atom": 46, "band_gap_eV": 0.14, "magnetic_order": "none"}, "notes_on_the_results": {"notes": ["With 1% less and more volume (steps of 0.01 in ln V), and the shape and atoms relaxed, the pressure changes by +0.20 and −0.19 GPa, which is a bulk modulus of 19.8 GPa. Each 1% of volume changes a by 0.27%, b by 0.35% and c by 0.37%.", "The r²SCAN gap changes by −23 meV when squeezed and by +24 meV when stretched, so dE/d ln V is 2.31 eV and dE/dP is −116.6 meV per GPa.", "The least direct gap changes by −18 meV when squeezed and by +19 meV when stretched, so its dE/d ln V is 1.85 eV and its dE/dP is −93.5 meV per GPa.", "Its elastic constants didn't settle whether the structure is mechanically stable, and these results are for it with its symmetry kept.", "The remaining notes are on the crystal's structure and ground state.", "In r²SCAN, a gap as narrow as this crystal's is often half the real one, or less."]}, "run_times": {"this_property": ["r²SCAN relaxation in a fixed cell, 8 runs (11 atoms, 200 k-points): from 4 s (1 step) to 36 s (5 steps) on 16 vCPUs, summing to 1.7 min.", "r²SCAN single point with band energies, 3 runs (11 atoms, 120 k-points, bands at 107 k-points): 7 to 26 s each on 16 vCPUs (Intel Xeon), summing to 40 s.", "Together these used 38 vCPU-minutes."]}}